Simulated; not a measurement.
{"formula": "MnPd4Au", "space_group": "C2/m", "property": "orbital make-up of the electronic states", "method": {"name": "r²SCAN, with Löwdin's projections of the states", "program": "our DFT code", "known_error": "In our tests on 61 crystals, our DFT code and VASP agreed within 0.05 eV on a centre and 1 point on a share nine times in ten, but another choice of orbitals often changes a share by 10 to 60% of itself, and typically moves a centre by 0.1 eV, or by 0.3 for an early metal's d and 0.7 for a metal's p."}, "notes": ["Our DFT code projects the states on free atoms' orbitals, made orthogonal by Löwdin's method, and our own script averages over energy, so counts and shares are approximate.", "A shell's centre is the mean energy of the middle 80% of its filled states, over all its element's atoms, and its marks are the means around their 10% and 90% points. Its count includes its share of the bonds, so a formally empty shell has one too.", "Energies are from the Fermi level, and states are counted down to −12 eV. A shell may have gaps between its marks, so its centre is a mean and needn't be a level. Weight in a distant band can pull a mark far out, and the centre too.", "Densities of states are of both spins, and are converged to about 5%, except beside narrow peaks and in dips. Those at the Fermi level are averaged over about 0.1 eV, so beside a steep edge they take in its tail.", "The rest of the states lies in shells that aren't named, such as most elements' outer s, or in no orbital, as between the atoms. Most metals' empty p shells aren't projected on, so their neighbours' counts and shares take in part of that weight.", "These states are calculated without spin–orbit coupling, which would split Au 5d.", "The remaining notes are on the crystal's structure and ground state.", "r²SCAN can give a metal moments that are too large, or that the real one lacks, and can choose the wrong order."], "values": {"filled_shells": {"Mn 3d": {"electrons_per_atom": 5.4, "centre_eV": -3.03, "lower_mark_eV": -4.7, "upper_mark_eV": -1.3}, "Pd 4d": {"electrons_per_atom": 9.4, "centre_eV": -2.36, "lower_mark_eV": -4.7, "upper_mark_eV": -0.5}, "Au 5d": {"electrons_per_atom": 9.7, "centre_eV": -4.4, "lower_mark_eV": -5.5, "upper_mark_eV": -1.6}}, "states_at_the_fermi_level_per_eV_per_atom": 0.43, "mean_states_per_eV_per_atom_in_ranges_from_the_fermi_level": {"−1.5 to 0 eV": 1.52, "−0.3 to 0 eV": 0.96, "0 to 0.3 eV": 0.32, "0 to 1.5 eV": 0.34}, "shares_at_the_fermi_level_percent": {"Pd 4d": 70, "Au 5d": 5, "Mn 3d": 3, "the rest": 22}, "states_at_the_fermi_level_per_eV_per_atom_of_its_element": {"Mn 3d": 0.083, "Pd 4d": 0.45, "Au 5d": 0.13}}, "structure": {"cell": {"a": 4.822, "b": 8.38, "c": 4.815, "beta": 108.98}, "sites": [["Mn", "2a", 0, 0, 0], ["Pd", "4g", 0, 0.3326, 0], ["Pd", "4h", 0, 0.1653, 0.5], ["Au", "2d", 0, 0.5, 0.5]], "relaxed_in": "r²SCAN", "starting_structure": "a calculated one from the Alexandria database"}, "ground_state": {"method": "r²SCAN", "program": "our DFT code", "energy_above_hull_meV_per_atom": 8, "magnetic_order": "antiferromagnetic"}, "notes_on_the_results": {"notes": ["Within 1.5 eV of the Fermi level the density of states, per eV and atom and averaged over about 0.1 eV, is highest (2.01) at −0.45 eV. Within 1.5 eV of the Fermi level it is lowest (0.31) at +0.20 eV."]}, "run_times": {"this_property": ["Our DFT code, r²SCAN single point with density of states (12 atoms, 288 k-points, 1,694-point k-mesh for the density of states, spin-polarised): 1.8 min on 16 vCPUs (Intel Xeon)."]}}